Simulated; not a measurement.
{"formula": "Ca2Au3Ge2", "space_group": "C2/m", "property": "relaxed structure and formation energy", "method": {"name": "r²SCAN", "program": "dft", "known_error": "On alloys and other crystals with few anions or none in our tests, it missed measured formation enthalpies by 0.05 eV per atom and volumes by 1.5% on average. Its competing phases and elements may have used any of our builds. Put on one zero, their energies agreed within 0.13 meV per atom in nine of ten, but about one magnetic run in fifty ended in another state."}, "notes": ["A learned potential took the relaxation's first steps, and DFT finished it. No distortion of lower symmetry was looked for, except any that an order of spins or orbitals brings, so the crystal may be unstable against one.", "The values with spin–orbit coupling rest on a further run, with no atom moved. All the others leave it out.", "The hull is built from a list of measured and predicted phases of these elements, in the same method. Most of those were relaxed by a learned potential and then loosely by DFT, which in a few left the potential's cell as it was.", "In our tests the cohesive energies of 22 transition metals missed by 0.4 eV per atom on average, and a compound carries its elements' errors in proportion.", "The states at the Fermi level are averaged over about 0.1 eV.", "A label such as Au1 counts that element's sites, in the structure's order.", "The formation energy is relative to fcc Ca, fcc Au and diamond Ge.", "Our list of phases has no other structure of this formula, so none was compared."], "structure": {"cell": {"a": 10.629, "b": 4.235, "c": 7.149, "beta": 115.54}, "sites": [["Ca", "4i", 0.3634, 0, 0.2382], ["Au", "2a", 0, 0, 0], ["Au", "4i", 0.1118, 0, 0.4368], ["Ge", "4i", 0.3499, 0, 0.7879]], "relaxed_in": "r²SCAN", "before_relaxation": {"source": "a calculated one from the Alexandria database", "space_group": "C2/m", "cell": {"a": 10.666, "b": 4.294, "c": 7.212, "beta": 115.13}, "sites": [["Ca", "4i", 0.3632, 0, 0.2379], ["Au", "2a", 0, 0, 0], ["Au", "4i", 0.1135, 0, 0.4385], ["Ge", "4i", 0.3503, 0, 0.7894]]}}, "values": {"formation_energy_eV_per_atom": -0.576, "energy_above_hull_meV_per_atom": 116, "cohesive_energy_eV_per_atom": 3.75, "band_gap_eV": 0.0, "states_at_fermi_level_per_eV_per_atom": 0.31, "unenhanced_sommerfeld_coefficient_mJ_per_K2_per_mol_of_atoms": 0.72, "density_g_per_cm3": 9.34, "volume_Å3_per_atom": 20.74, "magnetic_order": "none", "formation_energy_with_spin_orbit_eV_per_atom": -0.585, "band_gap_with_spin_orbit_eV": 0.0, "states_at_fermi_level_with_spin_orbit_per_eV_per_atom": 0.31, "dimensions_of_bonding": 3, "is_polar": false, "nearest_neighbours_Å": {"Au–Ge": 2.69, "Ca–Ge": 3.05}, "neighbours": {"Ca": "4 Ge (2 at 3.05, 1 at 3.13 and 1 at 3.16 Å), 8 Au at 3.07 to 3.53 Å and 3 Ca (1 at 3.62 and 2 at 3.85 Å)", "Au1": "4 Ge at 2.69 Å, 2 Au at 2.82 Å and 6 Ca (4 at 3.41 and 2 at 3.49 Å)", "Au2": "3 Ge (1 at 2.69 and 2 at 2.79 Å), 2 Au at 2.82 and 2.88 Å and 5 Ca (2 at 3.07, 2 at 3.20 and 1 at 3.53 Å) [2 more Au at 3.41 Å]", "Ge": "5 Au (3 at 2.69 and 2 at 2.79 Å) and 4 Ca (2 at 3.05, 1 at 3.13 and 1 at 3.16 Å)"}, "shortest_distances_of_other_pairs_Å": {"Ge–Ge": 3.32}, "lowest_mixture_of_other_formulas": [{"formula": "CaAuGe", "space_group": "Pnma", "share_of_atoms": 0.643, "formation_energy_eV_per_atom": -0.788, "structure_is_from": "the Materials Project"}, {"formula": "Ca3Au9Ge2", "space_group": "Pnnm", "share_of_atoms": 0.333, "formation_energy_eV_per_atom": -0.557, "structure_is_from": "the Materials Project"}, {"formula": "Ge", "share_of_atoms": 0.024}], "energy_above_that_mixture_meV_per_atom": 116}, "notes_on_the_results": {"notes": ["No lower state came from starting with parallel spins."]}, "run_times": {"relaxation_and_ground_state": ["The learned potential PET-MAD, first guess at the structure, which DFT may not use (7 atoms): 9 s on 4 vCPUs (Intel Xeon).", "r²SCAN single point, 4 runs (7 atoms): from 11 s (72 k-points, spin-polarised) to 15 s (240 k-points, spin-polarised, light settings) on 4 vCPUs (AMD EPYC), summing to 52 s.", "r²SCAN single point (7 atoms, 672 k-points): 10 s on 16 vCPUs (AMD EPYC).", "r²SCAN relaxation (7 atoms, 288 k-points, 6 steps): 13 s on 16 vCPUs (AMD EPYC).", "r²SCAN single point with band energies (7 atoms, 300 k-points, bands at 424 k-points): 14 s on 16 vCPUs (AMD EPYC).", "r²SCAN single point with density of states (7 atoms, 147 k-points, 1,176-point k-mesh for the density of states): 13 s on 16 vCPUs (AMD EPYC).", "r²SCAN+SOC single point with density of states (7 atoms, 147 k-points, 1,176-point k-mesh for the density of states): 38 s on 16 vCPUs (AMD EPYC).", "Together these used 28 vCPU-minutes."]}}